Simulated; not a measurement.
{"formula": "CaIrF6·2H2O", "space_group": "P2_1/c", "property": "magnetic ground state among collinear orders", "method": {"name": "r²SCAN", "program": "The DFT code, and the DFT code for spin–orbit coupling, in r²SCAN's locally collinear form", "known_error": "On insulators without a U in our tests, it told rightly whether a magnet has a net moment or is an antiferromagnet in 124 of 135, missed measured ordered moments by 0.4 μB on average, and gave an order to 9 of 22 that really have none. Its competing phases and elements may have used any of our builds. Put on one zero, their energies agreed within 0.13 meV per atom in nine of ten, but about one magnetic run in fifty ended in another state."}, "notes": ["The moments are spins alone, and a site's is that within a sphere whose radius is about 0.4 of its atom's shortest bond. That holds only a third to three quarters of a 4d or 5d ion's spin.", "A label such as F1 counts that element's sites, in the structure's order.", "The values with spin–orbit coupling rest on a further run, with no atom moved and the spins started along c. All the others leave it out.", "The magnetic orders were compared without spin–orbit coupling, which is strong on Ir, and can change which is lowest."], "caution": "Some of these results are doubtful; see the notes after them.", "structure": {"cell": {"a": 5.871, "b": 9.421, "c": 11.571, "beta": 110.61}, "sites": [["Ca", "4e", 0.2191, 0.1783, 0.0496], ["Ir", "4e", 0.1355, 0.5395, 0.2322], ["O", "4e", 0.1997, 0.5812, 0.584], ["O", "4e", 0.4613, 0.7054, 0.0097], ["H", "4e", 0.2267, 0.5946, 0.6716], ["H", "4e", 0.3115, 0.6464, 0.5651], ["H", "4e", 0.3465, 0.65, 0.9426], ["H", "4e", 0.5115, 0.6445, 0.0816], ["F", "4e", 0.0011, 0.6707, 0.3193], ["F", "4e", 0.0024, 0.6475, 0.0835], ["F", "4e", 0.1826, 0.5585, 0.8132], ["F", "4e", 0.2715, 0.0663, 0.8833], ["F", "4e", 0.2758, 0.0943, 0.6518], ["F", "4e", 0.4469, 0.6462, 0.2757]], "relaxed_in": "r²SCAN", "starting_structure": "a measured one from the Crystallography Open Database"}, "values": {"magnetic_order": "antiferromagnetic", "kind_of_order_is_decided_in_this_method": false, "net_moment_μB_per_formula_unit": 0.0, "site_moments_μB": {"Ir": [0.5, -0.5], "F1": [0.05, -0.05], "F2": [0.06, -0.06], "F4": [0.05, -0.05], "F5": [0.07, -0.07]}, "with_spin_orbit": {"sizes_of_spin_moments_μB": {"Ir": 0.08}}, "without_it_on_the_same_k_points": {"sizes_of_spin_moments_μB": {"Ir": 0.51}}, "list_of_orders": [{"order": "spins opposed in all of the Ir–Ir pairs at 5.03 Å, all at 5.09 Å and all at 5.87 Å", "energy_meV_per_magnetic_atom": -0.2}, {"order": "the ground state's order (spins opposed in none of the Ir–Ir pairs at 5.03 Å, all at 5.09 Å and none at 5.87 Å)", "energy_meV_per_magnetic_atom": -0.1}, {"order": "spins opposed in half of the Ir–Ir pairs at 5.03 Å, all at 5.09 Å and none at 5.87 Å", "energy_meV_per_magnetic_atom": -0.1}, {"order": "spins opposed in all of the Ir–Ir pairs at 5.03 Å, all at 5.09 Å and none at 5.87 Å", "energy_meV_per_magnetic_atom": -0.1}, {"order": "parallel spins", "energy_meV_per_magnetic_atom": 0}]}, "ground_state": {"method": "r²SCAN", "program": "The DFT code, and the DFT code for spin–orbit coupling, in r²SCAN's locally collinear form", "energy_above_hull_meV_per_atom": 95}, "notes_on_the_results": {"notes": ["By their coarse meshes of k-points, the list's energies can be several meV off.", "The lowest orders that were compared lie within 1 meV per magnetic atom of each other, so in this method the crystal would order only below about 10 K, if at all, unless other pairs of spins couple more strongly.", "The magnetic order is undecided, since the lowest states are too close to rank with confidence. One of them has a net moment of 0.5 μB per formula unit, and the values are for another. Spins are parallel out to 5.03 Å, and opposed in all of the Ir–Ir pairs at 5.09 Å and in none at 5.87 Å. The spins form alternating (001) layers, 5.4 Å apart.", "This is the lowest state found from 14 collinear starts. The list's distances and energies, per Ir, are from rougher runs with fewer k-points, on the structure relaxed from parallel spins. With the full k-points, and relaxed only where that promised a gain, this state lies 0.1 meV per Ir below parallel spins. Relaxing this order promised next to no gain, so its structure is the one to which the parallel start relaxed. In the rougher runs, an opposed order at −0.2 meV per Ir has a gap in r²SCAN that is 0.10 eV wider than parallel spins'. The list leaves out further states, from −0.1 up.", "Without a U, the gap in r²SCAN of a compound with moments on an open d shell can be several times too narrow.", "The two runs' gaps are 0.83 eV with the coupling and 0.63 eV without it, and the gap that is given adds that change to the ground state's own. With the coupling, single spins ended up to 87° from their starting order and axis, so its changes include that.", "With spin–orbit coupling, Ir's spin density can point many ways within each atom, and r²SCAN has no unique form for that. The run with it takes the locally collinear form, which follows the spin's direction at each point. The gap and Ir's spin can depend strongly on that choice, and on the code. The projected form, which is the DFT code's default and takes only the spin along one axis, tends to give narrower gaps, and the multicollinear form wider ones. None is known to be the most accurate.", "The integral of the spin density's size, whatever its direction, is 1.08 μB per formula unit with the coupling and 1.08 without it."]}}